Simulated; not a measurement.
{"formula": "Ti6PdSb", "space_group": "Pm-3", "property": "magnetic ground state among collinear orders", "method": {"name": "r²SCAN", "program": "dft", "known_error": "On metals with no moment on V to Ni or in an f shell in our tests, it told rightly whether a magnet has a net moment or is an antiferromagnet in 4 of 7, gave moments to 7 of 18 that have no magnetic order, and made weak magnets' moments several times too large. Its competing phases and elements may have used any of our builds. Put on one zero, their energies agreed within 0.13 meV per atom in nine of ten, but about one magnetic run in fifty ended in another state."}, "notes": ["The moments are spins alone, and a site's is that within a sphere whose radius is about 0.4 of its atom's shortest bond.", "The values with spin–orbit coupling rest on a further run, with no atom moved and the spins started along c. All the others leave it out."], "caution": "Some of these results are doubtful; see the notes after them.", "values": {"magnetic_order": "antiferromagnetic", "kind_of_order_is_decided_in_this_method": false, "net_moment_μB_per_formula_unit": 0.0, "site_moments_μB": {"Ti": [0.28, -0.28, 0.05, -0.05, 0.0]}, "with_spin_orbit": {"sizes_of_spin_moments_μB": {"Ti": {"from": 0.0, "to": 0.3}}}, "without_it_on_the_same_k_points": {"sizes_of_spin_moments_μB": {"Ti": {"from": 0.0, "to": 0.3}}}, "list_of_orders": [{"order": "the ground state's order (spins opposed in all of the Ti–Ti pairs at 2.65 Å)", "energy_meV_per_magnetic_atom": -3.1}, {"order": "no moments", "energy_meV_per_magnetic_atom": 0}]}, "structure": {"cell": {"a": 5.123}, "sites": [["Ti", "6f", 0.2411, 0, 0.5], ["Pd", "1a", 0, 0, 0], ["Sb", "1b", 0.5, 0.5, 0.5]], "relaxed_in": "r²SCAN", "starting_structure": "a calculated one from the Open Quantum Materials Database"}, "ground_state": {"method": "r²SCAN", "program": "dft", "energy_above_hull_meV_per_atom": 4}, "notes_on_the_results": {"notes": ["By their coarse meshes of k-points, the list's energies can be several meV off.", "The magnetic order is undecided, since the lowest states are too close to rank with confidence. The values are for one of them. Spins are parallel out to 2.47 Å, and opposed in all of the Ti–Ti pairs at 2.65 Å. The spins form (110) layers 1.9 Å apart, two up and two down. Only some starts reach its moments, and DFT often gives such a metal moments that the real one lacks, so this one's may not be real.", "This is the lowest state found from 11 collinear starts. The list's distances and energies, per magnetic atom, are from rougher runs with fewer k-points, on the structure relaxed from parallel spins. With the two compared states relaxed and with the full k-points, this state lies 2.5 meV per magnetic atom below the state without moments. The atoms that count as magnetic here are 1/3 of the Ti."]}}